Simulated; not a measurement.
{"material": "TiSi₂ on AlGaN₂(000-1)", "family": "contacts to nitride semiconductors", "design": {"semiconductor": "AlGaN2", "face": "(000-1)", "contact": "TiSi2"}, "name": "TiSi₂ on AlGaN₂(000-1)", "semiconductor": "AlGaN2", "semiconductor_face": "(000-1)", "contact": "TiSi2", "contact_structure": "C54", "contact_space_group": "Fddd", "spin": "none, so any magnetic order is left out", "terminating_element": null, "segregated_element": null, "method": "Periodic cells of alternating semiconductor and contact, each with two interfaces and its own orientation of the contact, which takes the strain. The learned potential PET-MAD chose each cell's endings and arrangement. Our DFT code then relaxed all but the semiconductor's middle in r²SCAN (with that build's own PAW datasets, at 510 eV). That build's own runs of the bulk crystals set its energies and levels against tables of the crystals' lattices, energies of formation and HSE06 band edges. Those tables and the comparison with measurements were made beforehand, with older builds of our DFT code. A barrier joins r²SCAN's Fermi level to the bulk's HSE06 band edges through the electrostatic potential in that middle, with spin–orbit coupling in the valence edge. It is the named face's, and the interface energy is the mean of that face's and the opposite one's. The interface energy is against the bulk semiconductor and the strained contact, whose strain energy is the learned potential's, at the chemical potentials given, which are in the middle of any range that is left free, and against the pure element for any added atoms. That with no reservoir has each cell at the potentials that favour it least, of those that the two crystals allow with the difference between the two mixed elements held as given. A relaxation has settled once its forces are under 0.12 eV/Å and the next step promises under 0.03 eV, or once they are under 0.35 eV/Å and two steps have gained under 0.03 eV.", "check_against_measurements": {"summary": "This method failed its comparison with measurements on such contacts. Against published electron barriers of 13 contacts on GaN and AlN, it was 1.16 eV off (root mean square), though studies of n-type and p-type layers differ by more than that among themselves. Within one study, the difference between two contacts was 1.00 eV off, which is worse than the 0.42 eV of predicting none. AlGaN₂, BN, most compounds and interface energies are unchecked. That comparison came before the search was made to favour stoichiometric faces, and a rerun of most of its cases was still worse than predicting none. The calculated gaps of GaN and AlN are 3.15 and 5.61 eV, against a measured 3.43 (Liu et al., MRS Proceedings) and 6.02 (Physical Review B 82, 075208, 2010). So these values are this method's, and aren't known to be a real contact's.", "properties": {}}, "notes": ["across this face the ordered alloy is a stack of pure planes, and each face is tried with only three of its four endings, so which parent compound's layer the contact meets, and a surplus of up to a plane, needn't be a preference", "on this polar face the barrier is rough, as the potential's slope in the semiconductor's middle is followed in a straight line to the face", "every interface is clean and at 0 K; the search lets the outer 3 to 4 Å of each crystal mix, which for a reactive metal can take up most or all of the contact, as that may be only 11 Å thick", "the search is short and can miss the lowest arrangement, and the barriers have no image lowering or band bending", "the k-mesh is shifted to leave out the zone's centre, so states at a band's very edge aren't sampled; a negative barrier means that the Fermi level lies in the band, and its size is rough", "VASP supplied the band edges' small steps from the k-mesh to the true extrema, and the spin–orbit shift", "the two mixed elements' chemical potentials differ as the energies of formation of AlN and GaN do, or as nearly as the contact allows", "in choosing the cells, any more or less N than a stoichiometric face has was priced at whichever end of the semiconductor's range of chemical potentials favours it least", "AlGaN₂ is an ordered crystal, which stands for the alloy with equal parts", "the search could add or remove outer atoms, so the element that meets the contact needn't be the one that usually ends this face"], "caution": "Some of these results are doubtful; see the notes after them.", "electron_barrier_eV": 1.38, "hole_barrier_eV": 2.8, "hse06_band_gap_eV": 4.18, "interface_energy_J_per_m2": 0.82, "interface_energy_with_no_reservoir_J_per_m2": 1.61, "values_are": "means over the cells", "cells_without_a_result": 0, "barrier_standard_error_eV": 0.19, "barrier_standard_error_is": "from the 0.27 eV by which such a contact's cells usually scatter", "chemical_potentials_against_the_elements_eV": {"Al": -2.6, "Ga": -0.65, "N": -0.65, "Ti": -0.79, "Si": -0.4}, "cells": [{"contact_face": "(001)", "contact_strains_percent": [1.1, 0.5], "area_angstrom2": 60.0, "formula": "Al28Ga28N63Si39Ti20", "electron_barrier_eV": 1.19, "hole_barrier_eV": 2.99, "interface_energy_J_per_m2": 0.79, "rough_electron_barrier_at_the_opposite_face_eV": 1.19, "k_mesh": [4, 4, 1], "largest_force_eV_per_angstrom": 0.091, "relaxation_settled": true, "thickest_mixed_layer_angstrom": 0.0, "contact_atoms": 59, "contact_atoms_over_3.6_angstrom_from_the_semiconductors": 36, "structure_from_the_learned_potential": {"lattice_angstrom": [[6.291, 5.448, 0.0], [-7.864, 2.724, 0.0], [-4.563, -2.076, 35.828]], "species": ["Si", "Si", "Ti", "Si", "Ti", "Si", "Si", "Ti", "Si", "Ti", "Si", "Ti", "Si", "Si", "Si", "N", "N", "Ti", "N", "N", "N", "N", "N", "N", "Ga", "Ga", "Ga", "Ga", "Ga", "N", "N", "N", "N", "N", "N", "Ga", "Ga", "Al", "Al", "Al", "Al", "Al", "Al", "Al", "N", "N", "N", "N", "N", "N", "N", "Ga", "Ga", "Ga", "Ga", "Ga", "Ga", "Ga", "N", "N", "N", "N", "N", "N", "N", "Al", "Al", "Al", "Al", "Al", "Al", "Al", "N", "N", "N", "N", "N", "N", "N", "Ga", "Ga", "Ga", "Ga", "Ga", "Ga", "Ga", "N", "N", "N", "N", "N", "N", "N", "Al", "Al", "Al", "Al", "Al", "Al", "Al", "N", "N", "N", "N", "N", "N", "N", "Ga", "Ga", "Ga", "Ga", "Ga", "Ga", "Ga", "N", "N", "N", "N", "N", "N", "N", "Al", "Al", "Al", "Al", "Al", "Al", "Al", "N", "N", "N", "N", "N", "N", "N", "Si", "Si", "Si", "Si", "Ti", "Si", "Ti", "Ti", "Ti", "Ti", "Si", "Si", "Si", "Si", "Si", "Si", "Ti", "Ti", "Ti", "Si", "Si", "Si", "Si", "Si", "Si", "Ti", "Ti", "Ti", "Si", "Si", "Si", "Si", "Si", "Si", "Ti", "Ti", "Ti", "Si", "Si", "Si", "Si", "Si", "Si"], "cartesian_positions_angstrom": [[3.004, 2.661, -12.927], [-4.392, 2.51, -12.834], [2.287, 5.264, -12.94], [-1.931, 1.691, -13.004], [-2.322, 4.443, -12.996], [0.198, 3.48, -12.867], [-0.271, 6.255, -12.771], [-6.932, 3.572, -12.824], [-2.733, 7.222, -12.754], [1.694, 2.992, -10.752], [-4.756, 2.74, -10.5], [-1.496, 2.784, -10.778], [3.633, 5.102, -10.835], [-3.008, 5.196, -10.57], [-0.002, 5.557, -10.498], [-6.2, 3.738, -10.114], [-3.287, 3.552, -9.819], [-1.573, 8.044, -10.436], [1.187, 6.628, -9.782], [-1.649, 0.817, -9.913], [0.068, 3.867, -9.915], [3.5, 3.521, -9.92], [-1.601, 6.094, -9.823], [-7.854, 2.726, -7.365], [0.01, 3.662, -7.927], [3.206, 3.627, -7.935], [1.532, 6.383, -7.898], [-1.611, 0.902, -7.939], [-1.569, 6.302, -7.852], [-1.552, 2.715, -7.312], [1.592, 2.737, -7.345], [-4.743, 2.743, -7.245], [3.118, 5.445, -7.313], [0.005, 5.434, -7.225], [-3.143, 5.427, -7.232], [-6.268, 3.652, -7.953], [-3.159, 3.612, -7.864], [-4.723, 2.728, -5.351], [-3.145, 5.444, -5.343], [-1.562, 2.719, -5.38], [0.005, 5.444, -5.342], [0.005, 0.005, -5.396], [1.579, 2.726, -5.394], [3.141, 5.445, -5.383], [-6.298, 3.638, -4.832], [3.14, 3.632, -4.825], [-3.136, 3.623, -4.818], [-1.571, 6.367, -4.822], [-1.571, 0.901, -4.844], [0.006, 3.622, -4.825], [1.578, 6.356, -4.814], [-6.291, 3.632, -2.846], [3.145, 3.632, -2.846], [-3.145, 3.632, -2.846], [-1.573, 6.356, -2.846], [-1.573, 0.908, -2.846], [0.0, 3.632, -2.846], [1.573, 6.356, -2.846], [-4.718, 2.724, -2.178], [-3.145, 5.448, -2.178], [-1.573, 2.724, -2.178], [0.0, 5.448, -2.178], [0.0, 0.0, -2.178], [1.573, 2.724, -2.178], [3.145, 5.448, -2.178], [-4.718, 2.724, -0.286], [-3.145, 5.448, -0.286], [-1.573, 2.724, -0.286], [0.0, 5.448, -0.286], [0.0, 0.0, -0.286], [1.573, 2.724, -0.286], [3.145, 5.448, -0.286], [-6.291, 3.632, 0.286], [3.145, 3.632, 0.286], [-3.145, 3.632, 0.286], [-1.573, 6.356, 0.286], [-1.573, 0.908, 0.286], [0.0, 3.632, 0.286], [1.573, 6.356, 0.286], [-6.291, 3.632, 2.252], [3.145, 3.632, 2.252], [-3.145, 3.632, 2.252], [-1.573, 6.356, 2.252], [-1.573, 0.908, 2.252], [0.0, 3.632, 2.252], [1.573, 6.356, 2.252], [-4.718, 2.724, 2.919], [-3.145, 5.448, 2.919], [-1.573, 2.724, 2.919], [0.0, 5.448, 2.919], [0.0, 0.0, 2.919], [1.573, 2.724, 2.919], [3.145, 5.448, 2.919], [-4.717, 2.721, 4.799], [-3.144, 5.45, 4.804], [-1.574, 2.725, 4.801], [0.003, 5.448, 4.803], [-0.0, 0.0, 4.8], [1.574, 2.726, 4.806], [3.147, 5.45, 4.796], [-6.289, 3.626, 5.391], [3.147, 3.642, 5.396], [-3.15, 3.63, 5.394], [-1.57, 6.357, 5.392], [-1.577, 0.907, 5.4], [-0.004, 3.632, 5.395], [1.58, 6.353, 5.406], [-6.288, 3.62, 7.332], [-1.585, 0.911, 7.344], [-3.157, 3.626, 7.336], [3.15, 3.654, 7.34], [-1.566, 6.362, 7.337], [1.588, 6.351, 7.353], [-0.009, 3.636, 7.341], [1.58, 2.72, 7.979], [-3.146, 5.448, 7.999], [-0.013, 0.012, 8.027], [-1.588, 2.721, 8.033], [0.01, 5.459, 8.028], [-4.721, 2.712, 8.056], [3.154, 5.458, 8.112], [1.563, 2.719, 9.824], [-3.136, 5.462, 9.852], [6.283, 5.439, 9.89], [-1.566, 2.74, 9.899], [0.003, 5.451, 9.898], [-4.722, 2.702, 9.931], [3.162, 5.464, 10.014], [0.016, 3.627, 10.406], [-1.584, 6.37, 10.448], [-6.299, 3.612, 10.463], [3.138, 3.612, 10.478], [-3.164, 3.63, 10.486], [1.581, 6.359, 10.625], [-1.541, 0.94, 10.629], [3.031, 3.138, 12.246], [-3.121, 4.092, 12.244], [-6.441, 3.945, 12.254], [-1.036, 1.342, 12.367], [0.214, 3.634, 12.421], [1.125, 6.078, 12.417], [-1.496, 6.064, 12.434], [-2.106, 3.211, 14.348], [-6.846, 2.362, 14.368], [2.424, 4.249, 14.448], [4.47, 5.904, 14.394], [-4.186, 1.508, 14.403], [-4.727, 3.991, 14.387], [-0.212, 5.119, 14.513], [-2.824, 6.08, 14.535], [0.527, 2.368, 14.596], [0.978, 5.988, 16.574], [-0.65, 1.407, 16.557], [-3.782, 5.069, 16.579], [3.587, 5.03, 16.61], [-5.816, 3.235, 16.552], [-1.142, 4.142, 16.558], [-1.683, 6.905, 16.569], [-3.25, 2.39, 16.566], [1.458, 3.286, 16.612], [3.306, 6.432, 18.695], [1.748, 1.897, 18.694], [-1.403, 5.51, 18.683], [0.655, 7.37, 18.684], [-0.924, 2.803, 18.675], [3.805, 3.726, 18.71], [5.979, 5.504, 18.691], [-3.467, 3.684, 18.687], [1.256, 4.618, 18.714], [-4.56, 2.819, 20.837], [0.176, 3.676, 20.799], [4.916, 4.589, 20.847], [-1.892, 1.855, 20.8], [2.852, 2.812, 20.839], [-0.311, 6.404, 20.774], [0.654, 1.012, 20.787], [-2.494, 4.598, 20.784], [2.249, 5.535, 20.858]]}, "structure_relaxed_in_r2scan": {"lattice_angstrom": [[6.291, 5.448, 0.0], [-7.864, 2.724, 0.0], [-4.449, -2.093, 35.894]], "species": ["Si", "Si", "Ti", "Si", "Ti", "Si", "Si", "Ti", "Si", "Ti", "Si", "Ti", "Si", "Si", "Si", "N", "N", "Ti", "N", "N", "N", "N", "N", "N", "Ga", "Ga", "Ga", "Ga", "Ga", "N", "N", "N", "N", "N", "N", "Ga", "Ga", "Al", "Al", "Al", "Al", "Al", "Al", "Al", "N", "N", "N", "N", "N", "N", "N", "Ga", "Ga", "Ga", "Ga", "Ga", "Ga", "Ga", "N", "N", "N", "N", "N", "N", "N", "Al", "Al", "Al", "Al", "Al", "Al", "Al", "N", "N", "N", "N", "N", "N", "N", "Ga", "Ga", "Ga", "Ga", "Ga", "Ga", "Ga", "N", "N", "N", "N", "N", "N", "N", "Al", "Al", "Al", "Al", "Al", "Al", "Al", "N", "N", "N", "N", "N", "N", "N", "Ga", "Ga", "Ga", "Ga", "Ga", "Ga", "Ga", "N", "N", "N", "N", "N", "N", "N", "Al", "Al", "Al", "Al", "Al", "Al", "Al", "N", "N", "N", "N", "N", "N", "N", "Si", "Si", "Si", "Si", "Ti", "Si", "Ti", "Ti", "Ti", "Ti", "Si", "Si", "Si", "Si", "Si", "Si", "Ti", "Ti", "Ti", "Si", "Si", "Si", "Si", "Si", "Si", "Ti", "Ti", "Ti", "Si", "Si", "Si", "Si", "Si", "Si", "Ti", "Ti", "Ti", "Si", "Si", "Si", "Si", "Si", "Si"], "cartesian_positions_angstrom": [[2.893, 2.636, -12.962], [-4.537, 2.533, -12.834], [2.251, 5.306, -12.946], [-2.002, 1.749, -13.045], [-2.369, 4.491, -13.013], [0.174, 3.546, -12.876], [-0.296, 6.323, -12.813], [-7.086, 3.608, -12.941], [-2.788, 7.225, -12.802], [1.669, 2.981, -10.774], [-4.766, 2.766, -10.478], [-1.437, 2.772, -10.853], [3.676, 5.114, -10.865], [-2.996, 5.2, -10.594], [-0.027, 5.524, -10.539], [-6.187, 3.756, -9.978], [-3.291, 3.558, -9.816], [-1.508, 8.087, -10.51], [1.153, 6.631, -9.804], [-1.597, 0.812, -9.921], [0.067, 3.858, -9.895], [3.493, 3.548, -9.936], [-1.604, 6.09, -9.82], [-7.863, 2.726, -7.32], [0.009, 3.662, -7.939], [3.2, 3.63, -7.973], [1.521, 6.387, -7.933], [-1.602, 0.902, -7.971], [-1.574, 6.312, -7.888], [-1.556, 2.714, -7.296], [1.594, 2.746, -7.314], [-4.744, 2.738, -7.228], [3.114, 5.451, -7.316], [-0.001, 5.44, -7.22], [-3.148, 5.431, -7.232], [-6.276, 3.656, -7.963], [-3.163, 3.611, -7.887], [-4.727, 2.728, -5.357], [-3.148, 5.446, -5.357], [-1.567, 2.718, -5.39], [0.001, 5.446, -5.353], [0.0, 0.003, -5.401], [1.578, 2.73, -5.4], [3.136, 5.448, -5.402], [-6.301, 3.642, -4.81], [3.141, 3.637, -4.809], [-3.139, 3.626, -4.801], [-1.574, 6.364, -4.802], [-1.576, 0.902, -4.823], [0.002, 3.624, -4.807], [1.576, 6.357, -4.798], [-6.291, 3.632, -2.846], [3.145, 3.632, -2.846], [-3.145, 3.632, -2.846], [-1.573, 6.356, -2.846], [-1.573, 0.908, -2.846], [0.0, 3.632, -2.846], [1.573, 6.356, -2.846], [-4.718, 2.724, -2.178], [-3.145, 5.448, -2.178], [-1.573, 2.724, -2.178], [0.0, 5.448, -2.178], [0.0, 0.0, -2.178], [1.573, 2.724, -2.178], [3.145, 5.448, -2.178], [-4.718, 2.724, -0.286], [-3.145, 5.448, -0.286], [-1.573, 2.724, -0.286], [0.0, 5.448, -0.286], [0.0, 0.0, -0.286], [1.573, 2.724, -0.286], [3.145, 5.448, -0.286], [-6.291, 3.632, 0.286], [3.145, 3.632, 0.286], [-3.145, 3.632, 0.286], [-1.573, 6.356, 0.286], [-1.573, 0.908, 0.286], [0.0, 3.632, 0.286], [1.573, 6.356, 0.286], [-6.291, 3.632, 2.252], [3.145, 3.632, 2.252], [-3.145, 3.632, 2.252], [-1.573, 6.356, 2.252], [-1.573, 0.908, 2.252], [0.0, 3.632, 2.252], [1.573, 6.356, 2.252], [-4.718, 2.724, 2.919], [-3.145, 5.448, 2.919], [-1.573, 2.724, 2.919], [0.0, 5.448, 2.919], [0.0, 0.0, 2.919], [1.573, 2.724, 2.919], [3.145, 5.448, 2.919], [-4.718, 2.719, 4.809], [-3.145, 5.45, 4.815], [-1.575, 2.725, 4.812], [0.001, 5.447, 4.815], [-0.002, -0.002, 4.812], [1.572, 2.726, 4.818], [3.145, 5.449, 4.806], [-6.29, 3.626, 5.38], [3.147, 3.642, 5.389], [-3.151, 3.631, 5.383], [-1.57, 6.356, 5.386], [-1.578, 0.906, 5.388], [-0.005, 3.632, 5.387], [1.579, 6.352, 5.396], [-6.289, 3.62, 7.336], [-1.59, 0.908, 7.346], [-3.158, 3.625, 7.341], [3.152, 3.651, 7.351], [-1.564, 6.357, 7.35], [1.587, 6.346, 7.362], [-0.009, 3.639, 7.355], [1.579, 2.718, 7.956], [-3.147, 5.442, 7.982], [-0.016, 0.013, 7.995], [-1.588, 2.718, 8.008], [0.012, 5.459, 8.016], [-4.722, 2.71, 8.027], [3.154, 5.454, 8.096], [1.553, 2.716, 9.825], [-3.133, 5.461, 9.864], [6.285, 5.429, 9.877], [-1.562, 2.733, 9.896], [-0.004, 5.447, 9.928], [-4.721, 2.694, 9.921], [3.155, 5.45, 10.025], [0.012, 3.622, 10.356], [-1.59, 6.375, 10.401], [-6.297, 3.609, 10.412], [3.131, 3.596, 10.454], [-3.162, 3.619, 10.448], [1.588, 6.364, 10.603], [-1.541, 0.928, 10.6], [3.031, 3.104, 12.231], [-3.065, 4.106, 12.212], [-6.436, 3.932, 12.219], [-1.028, 1.354, 12.336], [0.191, 3.656, 12.421], [1.091, 6.086, 12.414], [-1.503, 6.094, 12.43], [-2.07, 3.257, 14.343], [-6.767, 2.377, 14.336], [2.441, 4.284, 14.4], [4.516, 5.92, 14.373], [-4.16, 1.538, 14.389], [-4.701, 4.029, 14.35], [-0.17, 5.143, 14.492], [-2.781, 6.073, 14.508], [0.559, 2.409, 14.571], [1.021, 6.01, 16.573], [-0.595, 1.407, 16.537], [-3.738, 5.078, 16.58], [3.633, 5.035, 16.587], [-5.766, 3.276, 16.546], [-1.122, 4.175, 16.548], [-1.636, 6.898, 16.564], [-3.232, 2.411, 16.557], [1.527, 3.286, 16.599], [3.343, 6.44, 18.676], [1.766, 1.908, 18.703], [-1.36, 5.521, 18.68], [0.7, 7.377, 18.697], [-0.884, 2.801, 18.669], [3.839, 3.724, 18.711], [6.012, 5.504, 18.687], [-3.436, 3.702, 18.706], [1.279, 4.637, 18.713], [-4.519, 2.828, 20.864], [0.202, 3.693, 20.822], [4.955, 4.589, 20.861], [-1.869, 1.851, 20.827], [2.885, 2.808, 20.841], [-0.282, 6.423, 20.793], [0.675, 1.006, 20.826], [-2.454, 4.612, 20.818], [2.293, 5.577, 20.859]]}}, {"contact_face": "(010)", "contact_strains_percent": [0.5, -2.3], "area_angstrom2": 60.0, "formula": "Al28Ga28N63Si40Ti23", "electron_barrier_eV": 1.57, "hole_barrier_eV": 2.62, "interface_energy_J_per_m2": 0.85, "rough_electron_barrier_at_the_opposite_face_eV": 1.3, "k_mesh": [4, 4, 1], "largest_force_eV_per_angstrom": 0.127, "relaxation_settled": true, "thickest_mixed_layer_angstrom": 0.0, "contact_atoms": 63, "contact_atoms_over_3.6_angstrom_from_the_semiconductors": 37, "structure_from_the_learned_potential": {"lattice_angstrom": [[6.291, 5.448, 0.0], [-7.864, 2.724, 0.0], [-2.706, 2.098, 36.443]], "species": ["Ti", "Ti", "Ti", "Si", "Si", "Si", "Si", "Si", "Ti", "Si", "Si", "Si", "Ti", "N", "N", "Ti", "N", "N", "N", "N", "N", "Ti", "N", "Ga", "Ga", "Ga", "Ga", "N", "N", "N", "N", "N", "N", "Ga", "Ga", "Ga", "Al", "Al", "Al", "Al", "Al", "Al", "Al", "N", "N", "N", "N", "N", "N", "N", "Ga", "Ga", "Ga", "Ga", "Ga", "Ga", "Ga", "N", "N", "N", "N", "N", "N", "N", "Al", "Al", "Al", "Al", "Al", "Al", "Al", "N", "N", "N", "N", "N", "N", "N", "Ga", "Ga", "Ga", "Ga", "Ga", "Ga", "Ga", "N", "N", "N", "N", "N", "N", "N", "Al", "Al", "Al", "Al", "Al", "Al", "Al", "N", "N", "N", "N", "N", "N", "N", "Ga", "Ga", "Ga", "Ga", "Ga", "Ga", "Ga", "N", "N", "N", "N", "N", "N", "N", "Al", "Al", "Al", "Al", "Al", "Al", "Al", "N", "N", "N", "N", "N", "N", "N", "Ti", "Si", "Si", "Ti", "Ti", "Ti", "Si", "Si", "Si", "Si", "Si", "Si", "Ti", "Ti", "Ti", "Si", "Si", "Si", "Si", "Si", "Si", "Ti", "Ti", "Ti", "Si", "Si", "Si", "Si", "Si", "Si", "Ti", "Ti", "Ti", "Si", "Si", "Si", "Si", "Si", "Si", "Ti", "Ti", "Ti", "Si", "Si", "Si", "Si", "Si", "Si"], "cartesian_positions_angstrom": [[-0.585, 4.266, -13.275], [4.262, 5.272, -13.284], [-5.315, 3.412, -13.279], [0.427, -1.128, -12.698], [-2.911, 2.938, -12.83], [1.856, 4.688, -12.662], [0.142, 1.463, -12.618], [3.565, 3.016, -12.065], [-1.401, 2.563, -10.829], [-2.527, 4.99, -10.849], [3.117, 5.504, -10.539], [-4.622, 2.816, -10.61], [6.338, 5.395, -10.497], [-6.091, 3.522, -9.834], [-0.052, 3.605, -9.837], [0.099, 5.353, -10.658], [2.834, 3.922, -9.863], [-1.603, 6.172, -9.88], [1.739, 6.548, -9.993], [-3.137, 3.58, -9.919], [-1.694, 0.765, -9.877], [1.529, 2.656, -10.639], [0.024, 5.458, -7.312], [-1.594, 6.309, -7.907], [-3.135, 3.636, -7.943], [1.601, 6.386, -7.937], [-1.593, 0.904, -7.898], [1.575, 2.715, -7.277], [6.293, 5.43, -7.327], [-3.182, 5.449, -7.297], [-1.575, 2.721, -7.277], [-4.687, 2.723, -7.257], [3.137, 5.458, -7.259], [0.001, 3.62, -7.877], [3.12, 3.661, -7.951], [-6.251, 3.619, -7.872], [-4.706, 2.721, -5.358], [-3.156, 5.449, -5.379], [-1.575, 2.724, -5.368], [0.008, 5.454, -5.38], [-0.0, -0.005, -5.384], [1.575, 2.722, -5.367], [3.141, 5.448, -5.36], [-6.292, 3.625, -4.827], [3.142, 3.63, -4.815], [-3.141, 3.636, -4.815], [-1.574, 6.352, -4.837], [-1.569, 0.906, -4.824], [-0.0, 3.636, -4.829], [1.57, 6.356, -4.811], [-6.291, 3.632, -2.846], [3.145, 3.632, -2.846], [-3.145, 3.632, -2.846], [-1.573, 6.356, -2.846], [-1.573, 0.908, -2.846], [0.0, 3.632, -2.846], [1.573, 6.356, -2.846], [-4.718, 2.724, -2.178], [-3.145, 5.448, -2.178], [-1.573, 2.724, -2.178], [0.0, 5.448, -2.178], [0.0, 0.0, -2.178], [1.573, 2.724, -2.178], [3.145, 5.448, -2.178], [-4.718, 2.724, -0.286], [-3.145, 5.448, -0.286], [-1.573, 2.724, -0.286], [0.0, 5.448, -0.286], [0.0, 0.0, -0.286], [1.573, 2.724, -0.286], [3.145, 5.448, -0.286], [-6.291, 3.632, 0.286], [3.145, 3.632, 0.286], [-3.145, 3.632, 0.286], [-1.573, 6.356, 0.286], [-1.573, 0.908, 0.286], [0.0, 3.632, 0.286], [1.573, 6.356, 0.286], [-6.291, 3.632, 2.252], [3.145, 3.632, 2.252], [-3.145, 3.632, 2.252], [-1.573, 6.356, 2.252], [-1.573, 0.908, 2.252], [0.0, 3.632, 2.252], [1.573, 6.356, 2.252], [-4.718, 2.724, 2.919], [-3.145, 5.448, 2.919], [-1.573, 2.724, 2.919], [0.0, 5.448, 2.919], [0.0, 0.0, 2.919], [1.573, 2.724, 2.919], [3.145, 5.448, 2.919], [-4.715, 2.722, 4.805], [-3.148, 5.447, 4.796], [-1.578, 2.728, 4.804], [0.005, 5.452, 4.805], [0.0, -0.002, 4.804], [1.58, 2.724, 4.808], [3.146, 5.447, 4.801], [-6.288, 3.627, 5.389], [3.158, 3.636, 5.411], [-3.154, 3.641, 5.406], [-1.582, 6.346, 5.389], [-1.578, 0.907, 5.381], [0.001, 3.634, 5.374], [1.582, 6.356, 5.41], [0.001, 3.639, 7.309], [-1.592, 0.91, 7.319], [-1.603, 6.327, 7.329], [-6.284, 3.622, 7.336], [3.184, 3.638, 7.368], [-3.17, 3.654, 7.362], [1.597, 6.367, 7.37], [-1.593, 8.155, 7.957], [-1.582, 2.73, 7.967], [1.583, 2.737, 7.968], [-0.004, 5.461, 7.987], [-4.725, 2.733, 8.072], [3.167, 5.444, 8.091], [-3.142, 5.439, 8.148], [-1.603, 8.097, 9.787], [1.61, 2.751, 9.805], [-1.639, 2.742, 9.811], [-0.029, 5.494, 9.829], [-4.729, 2.782, 9.975], [3.236, 5.419, 9.993], [-3.133, 5.389, 10.108], [-0.03, 3.648, 10.349], [-6.396, 3.673, 10.417], [1.6, 6.354, 10.455], [-1.496, 0.983, 10.55], [-1.537, 6.383, 10.594], [-3.126, 3.536, 10.641], [3.109, 3.591, 10.647], [0.106, 1.486, 11.867], [-0.017, 3.938, 12.146], [1.457, 6.027, 12.194], [-2.491, 2.38, 12.628], [-0.947, 6.757, 12.65], [2.432, 3.286, 12.663], [3.177, 5.485, 13.646], [-6.228, 3.622, 13.629], [-1.69, 4.574, 13.676], [-0.822, 0.462, 13.984], [-3.978, 4.141, 14.033], [0.764, 4.982, 14.398], [-4.768, 1.83, 14.731], [-0.045, 2.739, 14.79], [-3.19, 6.392, 14.844], [-2.413, 2.293, 15.527], [-0.829, 6.824, 15.583], [2.318, 3.19, 15.592], [3.074, 5.483, 16.188], [-1.603, 4.546, 16.193], [-6.334, 3.65, 16.116], [0.737, 5.016, 16.953], [-3.974, 4.111, 16.836], [-0.837, 0.478, 16.818], [-4.769, 1.858, 17.599], [-3.192, 6.382, 17.601], [-0.046, 2.726, 17.607], [-2.403, 2.289, 18.218], [-0.84, 6.847, 18.228], [2.318, 3.192, 18.22], [-1.618, 4.564, 18.959], [-6.346, 3.66, 18.98], [3.098, 5.472, 18.954], [-3.976, 4.1, 19.553], [-0.845, 0.481, 19.624], [0.736, 5.018, 19.619], [-4.763, 1.838, 20.287], [-3.185, 6.374, 20.259], [-0.063, 2.744, 20.316], [-0.823, 6.828, 21.058], [2.309, 3.192, 20.988], [-2.412, 2.291, 21.082], [-6.367, 3.638, 21.82], [3.069, 5.436, 21.736], [-1.592, 4.598, 21.778], [-3.987, 4.141, 21.971], [-0.758, 0.424, 22.098], [0.761, 4.989, 22.1]]}, "structure_relaxed_in_r2scan": {"lattice_angstrom": [[6.291, 5.448, 0.0], [-7.864, 2.724, 0.0], [-2.534, 2.066, 36.424]], "species": ["Ti", "Ti", "Ti", "Si", "Si", "Si", "Si", "Si", "Ti", "Si", "Si", "Si", "Ti", "N", "N", "Ti", "N", "N", "N", "N", "N", "Ti", "N", "Ga", "Ga", "Ga", "Ga", "N", "N", "N", "N", "N", "N", "Ga", "Ga", "Ga", "Al", "Al", "Al", "Al", "Al", "Al", "Al", "N", "N", "N", "N", "N", "N", "N", "Ga", "Ga", "Ga", "Ga", "Ga", "Ga", "Ga", "N", "N", "N", "N", "N", "N", "N", "Al", "Al", "Al", "Al", "Al", "Al", "Al", "N", "N", "N", "N", "N", "N", "N", "Ga", "Ga", "Ga", "Ga", "Ga", "Ga", "Ga", "N", "N", "N", "N", "N", "N", "N", "Al", "Al", "Al", "Al", "Al", "Al", "Al", "N", "N", "N", "N", "N", "N", "N", "Ga", "Ga", "Ga", "Ga", "Ga", "Ga", "Ga", "N", "N", "N", "N", "N", "N", "N", "Al", "Al", "Al", "Al", "Al", "Al", "Al", "N", "N", "N", "N", "N", "N", "N", "Ti", "Si", "Si", "Ti", "Ti", "Ti", "Si", "Si", "Si", "Si", "Si", "Si", "Ti", "Ti", "Ti", "Si", "Si", "Si", "Si", "Si", "Si", "Ti", "Ti", "Ti", "Si", "Si", "Si", "Si", "Si", "Si", "Ti", "Ti", "Ti", "Si", "Si", "Si", "Si", "Si", "Si", "Ti", "Ti", "Ti", "Si", "Si", "Si", "Si", "Si", "Si"], "cartesian_positions_angstrom": [[-0.82, 4.308, -13.235], [4.081, 5.377, -13.173], [-5.484, 3.373, -13.243], [0.256, -1.109, -12.729], [-3.073, 2.78, -12.753], [1.619, 4.63, -12.715], [-0.01, 1.392, -12.62], [3.563, 3.341, -11.675], [-1.471, 2.5, -10.831], [-2.488, 4.966, -10.843], [3.138, 5.578, -10.596], [-4.669, 2.841, -10.605], [6.305, 5.397, -10.502], [-6.13, 3.523, -9.824], [-0.054, 3.625, -9.86], [0.084, 5.341, -10.678], [2.883, 3.911, -9.979], [-1.577, 6.174, -9.85], [1.72, 6.556, -9.985], [-3.164, 3.592, -9.883], [-1.694, 0.765, -9.797], [1.342, 2.578, -10.843], [0.031, 5.456, -7.289], [-1.582, 6.315, -7.913], [-3.134, 3.638, -7.942], [1.599, 6.387, -7.966], [-1.591, 0.903, -7.876], [1.592, 2.728, -7.285], [6.302, 5.432, -7.286], [-3.181, 5.456, -7.293], [-1.567, 2.732, -7.258], [-4.686, 2.721, -7.248], [3.125, 5.437, -7.266], [0.011, 3.623, -7.925], [3.134, 3.652, -8.045], [-6.253, 3.628, -7.893], [-4.705, 2.721, -5.367], [-3.157, 5.452, -5.392], [-1.568, 2.729, -5.371], [0.013, 5.451, -5.387], [0.006, -0.005, -5.383], [1.584, 2.728, -5.39], [3.139, 5.441, -5.38], [-6.287, 3.632, -4.811], [3.146, 3.632, -4.799], [-3.14, 3.639, -4.802], [-1.571, 6.35, -4.817], [-1.571, 0.905, -4.812], [0.009, 3.634, -4.81], [1.576, 6.356, -4.798], [-6.291, 3.632, -2.846], [3.145, 3.632, -2.846], [-3.145, 3.632, -2.846], [-1.573, 6.356, -2.846], [-1.573, 0.908, -2.846], [0.0, 3.632, -2.846], [1.573, 6.356, -2.846], [-4.718, 2.724, -2.178], [-3.145, 5.448, -2.178], [-1.573, 2.724, -2.178], [0.0, 5.448, -2.178], [0.0, 0.0, -2.178], [1.573, 2.724, -2.178], [3.145, 5.448, -2.178], [-4.718, 2.724, -0.286], [-3.145, 5.448, -0.286], [-1.573, 2.724, -0.286], [0.0, 5.448, -0.286], [0.0, 0.0, -0.286], [1.573, 2.724, -0.286], [3.145, 5.448, -0.286], [-6.291, 3.632, 0.286], [3.145, 3.632, 0.286], [-3.145, 3.632, 0.286], [-1.573, 6.356, 0.286], [-1.573, 0.908, 0.286], [0.0, 3.632, 0.286], [1.573, 6.356, 0.286], [-6.291, 3.632, 2.252], [3.145, 3.632, 2.252], [-3.145, 3.632, 2.252], [-1.573, 6.356, 2.252], [-1.573, 0.908, 2.252], [0.0, 3.632, 2.252], [1.573, 6.356, 2.252], [-4.718, 2.724, 2.919], [-3.145, 5.448, 2.919], [-1.573, 2.724, 2.919], [0.0, 5.448, 2.919], [0.0, 0.0, 2.919], [1.573, 2.724, 2.919], [3.145, 5.448, 2.919], [-4.717, 2.721, 4.817], [-3.15, 5.444, 4.806], [-1.578, 2.727, 4.816], [0.005, 5.448, 4.816], [-0.002, -0.004, 4.816], [1.579, 2.721, 4.819], [3.145, 5.444, 4.812], [-6.289, 3.626, 5.382], [3.157, 3.632, 5.399], [-3.154, 3.639, 5.394], [-1.581, 6.343, 5.375], [-1.579, 0.907, 5.37], [0.002, 3.631, 5.368], [1.581, 6.354, 5.4], [0.002, 3.636, 7.322], [-1.594, 0.902, 7.325], [-1.605, 6.32, 7.332], [-6.283, 3.619, 7.349], [3.182, 3.629, 7.375], [-3.169, 3.648, 7.368], [1.599, 6.358, 7.378], [-1.592, 8.148, 7.929], [-1.58, 2.724, 7.947], [1.581, 2.733, 7.958], [-0.004, 5.459, 7.967], [-4.722, 2.723, 8.05], [3.166, 5.433, 8.071], [-3.142, 5.432, 8.125], [-1.605, 8.094, 9.78], [1.601, 2.742, 9.827], [-1.63, 2.726, 9.816], [-0.038, 5.485, 9.834], [-4.734, 2.767, 9.983], [3.232, 5.409, 10.006], [-3.129, 5.379, 10.128], [-0.038, 3.652, 10.329], [-6.39, 3.652, 10.372], [1.596, 6.331, 10.422], [-1.496, 0.964, 10.498], [-1.54, 6.383, 10.556], [-3.123, 3.522, 10.612], [3.11, 3.576, 10.625], [0.121, 1.478, 11.857], [-0.032, 3.927, 12.16], [1.432, 6.048, 12.186], [-2.453, 2.434, 12.627], [-0.975, 6.768, 12.608], [2.433, 3.295, 12.621], [3.144, 5.492, 13.64], [-6.225, 3.63, 13.627], [-1.71, 4.629, 13.666], [-0.838, 0.451, 13.936], [-3.98, 4.166, 14.022], [0.724, 5.01, 14.376], [-4.768, 1.856, 14.771], [-0.047, 2.731, 14.804], [-3.18, 6.404, 14.896], [-2.409, 2.313, 15.523], [-0.823, 6.845, 15.608], [2.302, 3.225, 15.587], [3.066, 5.502, 16.21], [-1.588, 4.561, 16.209], [-6.337, 3.669, 16.123], [0.74, 5.027, 16.973], [-3.972, 4.136, 16.819], [-0.845, 0.493, 16.813], [-4.761, 1.882, 17.618], [-3.19, 6.395, 17.62], [-0.043, 2.735, 17.626], [-2.4, 2.306, 18.255], [-0.835, 6.848, 18.261], [2.313, 3.208, 18.251], [-1.613, 4.573, 19.013], [-6.346, 3.672, 19.016], [3.091, 5.486, 18.991], [-3.976, 4.13, 19.575], [-0.85, 0.491, 19.652], [0.744, 5.032, 19.729], [-4.765, 1.862, 20.315], [-3.198, 6.396, 20.297], [-0.055, 2.751, 20.338], [-0.82, 6.821, 21.066], [2.301, 3.219, 21.063], [-2.412, 2.322, 21.1], [-6.368, 3.64, 21.799], [3.032, 5.47, 21.736], [-1.561, 4.613, 21.863], [-3.966, 4.17, 22.004], [-0.737, 0.378, 22.143], [0.768, 4.996, 22.333]]}}], "notes_on_the_results": {"notes": ["in cells 1 and 2 the two interfaces together hold much more N than the semiconductor's formula gives, as the search could add and remove atoms; a real contact with less N to draw on could have another barrier", "the search could add or remove atoms at the chemical potentials given, as if from a reservoir, and the interface energy includes what that gained; had the two crystals been their only source, with pure elements left over or the alloy's proportions shifted, the same cells would give 1.61 J/m², or less if those elements reacted in turn"]}, "run_times": ["structure search with the learned potential PET-MAD, 2 runs (178 to 182 atoms): 1,217 to 1,322 s each on 16 vCPUs (AMD EPYC).", "r²SCAN relaxation of a contact's cell in our DFT code, 2 runs (178 to 182 atoms): 241 to 381 s each on 16 vCPUs (Intel Xeon).", "r²SCAN single point of a contact's cell in our DFT code, 2 runs (178 to 182 atoms): 96 to 135 s each on 16 vCPUs (AMD EPYC).", "r²SCAN single point of the bulk semiconductor in our DFT code (4 atoms): 4 s on 16 vCPUs (AMD EPYC).", "r²SCAN single points of the bulk references in our DFT code, 3 runs (2 to 6 atoms): 4 to 6 s each on 8 vCPUs (AMD EPYC).", "r²SCAN single points of the bulk references in our DFT code, 4 runs (1 to 4 atoms): 4 to 7 s each on 16 vCPUs (AMD EPYC)."]}